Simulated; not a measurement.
{"formula": "GdHBrCl", "space_group": "P-3m1", "property": "relaxed structure and formation energy", "method": {"name": "r²SCAN+rVV10", "program": "dft", "known_error": "On layered crystals in our tests, it missed measured formation enthalpies by 0.08 eV per atom and volumes by 1.9% on average. Its competing phases and elements may have used any of our builds. Put on one zero, their energies agreed within 0.13 meV per atom in nine of ten, but about one magnetic run in fifty ended in another state."}, "notes": ["A learned potential took the relaxation's first steps, and DFT finished it. No distortion of lower symmetry was looked for, except any that an order of spins or orbitals brings, so the crystal may be unstable against one.", "The hull is built from a list of measured and predicted phases of these elements, in the same method. Most of those were relaxed by a learned potential and then loosely by DFT, which in a few left the potential's cell as it was.", "The formation energy leaves out zero-point energy, which matters with so much hydrogen.", "Our list of phases has no other structure of this formula, so none was compared.", "Its gap is called direct or indirect in the zone of the magnetic cell, which is 4 times as large as the crystal's primitive cell and folds its bands.", "The gap of a halide in r²SCAN+rVV10 is typically 25 to 35% too narrow, by our tests.", "r²SCAN+rVV10 can choose the wrong magnetic order, or give one to a crystal that really has none."], "structure": {"cell": {"a": 3.824, "c": 13.444}, "sites": [["Gd", "2c", 0, 0, 0.2379], ["H", "2d", "1/3", "2/3", 0.2394], ["Br", "2d", "1/3", "2/3", 0.6178], ["Cl", "2d", "1/3", "2/3", 0.8911]], "relaxed_in": "r²SCAN+rVV10", "before_relaxation": {"source": "a calculated one from the Open Quantum Materials Database", "space_group": "P-3m1", "cell": {"a": 3.832, "c": 14.388}, "sites": [["Gd", "2c", 0, 0, 0.2455], ["H", "2d", "1/3", "2/3", 0.2474], ["Br", "2d", "1/3", "2/3", 0.6195], ["Cl", "2d", "1/3", "2/3", 0.8751]]}}, "values": {"formation_energy_eV_per_atom": -1.911, "energy_above_hull_meV_per_atom": 0, "cohesive_energy_eV_per_atom": 4.27, "band_gap_eV": 3.47, "gap_is_direct": false, "least_direct_gap_eV": 3.5, "density_g_per_cm3": 5.34, "volume_Å3_per_atom": 21.28, "magnetic_order": "antiferromagnetic", "kind_of_order_is_decided_in_this_method": true, "net_moment_μB_per_formula_unit": 0.0, "dimensions_of_bonding": 2, "is_polar": false, "nearest_neighbours_Å": {"Gd–H": 2.21, "Gd–Cl": 2.81, "H–Br": 2.93}, "neighbours": {"Gd": "3 H at 2.21 Å, 3 Cl at 2.81 Å and 3 Br at 2.94 Å", "H": "3 Gd at 2.21 Å", "Br": "3 H at 2.93 Å and 3 Gd at 2.94 Å", "Cl": "3 Gd at 2.81 Å"}, "shortest_distances_of_other_pairs_Å": {"Gd–Gd": 3.82}, "lowest_mixture_of_other_formulas": [{"formula": "GdHBr2", "space_group": "P6_3/mmc", "share_of_atoms": 0.5, "formation_energy_eV_per_atom": -1.738, "structure_is_by_analogy": true}, {"formula": "GdHCl2", "space_group": "P6_3/mmc", "share_of_atoms": 0.5, "formation_energy_eV_per_atom": -2.084, "structure_is_from": "OQMD"}], "energy_above_that_mixture_meV_per_atom": 0}, "notes_on_the_results": {"notes": ["Through its 3 H, 3 Br and 3 Cl, Gd shares faces with 6 Gd.", "The strongest bonds, judged by their lengths, form layers, and the shortest contact between those is Cl–Cl at 3.67 Å.", "The formation energy is relative to ferromagnetic hcp Gd, H₂ molecules, solid Br₂ and Cl₂ molecules."]}, "run_times": {"relaxation_and_ground_state": ["The learned potential PET-OMat, first guess at the structure, which DFT may not use (8 atoms): 7 s on 4 vCPUs (AMD EPYC).", "r²SCAN+rVV10 single point, 7 runs (spin-polarised): from 5 s (8 atoms, 50 k-points, light settings) to 17 s (16 atoms, 25 k-points, light settings) on 4 vCPUs, summing to 68 s.", "r²SCAN+rVV10 single point, 6 runs (spin-polarised, light settings): from 3 s (16 atoms, 36 k-points) to 24 s (32 atoms, 24 k-points) on 16 vCPUs, summing to 73 s.", "r²SCAN+rVV10 relaxation, 7 runs (spin-polarised): from 6 s (8 atoms, 72 k-points, 2 steps) to 2.2 min (32 atoms, 72 k-points, 2 steps) on 16 vCPUs, summing to 3.6 min.", "r²SCAN+rVV10 single point with band energies, 2 runs (32 atoms, 72 k-points, spin-polarised): 31 s (bands at 11 k-points) and 50 s (bands at 43 k-points) on 16 vCPUs (AMD EPYC).", "Together these used 1.7 vCPU-hours."]}}